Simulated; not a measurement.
{"formula": "La3NiGa3Sn2", "space_group": "P-62m", "property": "electric field gradients and quadrupole couplings", "method": {"name": "r²SCAN", "program": "our DFT code", "known_error": "In our tests on 74 crystals, 83 quadrupole couplings of various elements lay typically 10% from the measured ones, and within 25% four times in five, though small ones can be far off."}, "notes": ["The gradients are for atoms at rest. Vzz is the tensor's principal value of largest size. A coupling is the size of eQVzz/h, for the isotope's tabulated quadrupole moment Q (Stone, IAEA, INDC(NDS)-0833, 2021).", "Spin–orbit coupling is left out, which can move the gradients at and beside Sn. In our tests it moved some heavy elements' by next to nothing, and Bi's in Bi₂Se₃ by over half.", "The gradient at Ni is less sure than the known error says. In our repeats of gradients over 0.3 × 10²¹ V/m² that passed our other checks, our DFT code's and VASP's sizes differed by over a quarter at 17 of 48 sites of Ni and 12 of 44 of Ir, against 4% of all others."], "caution": "Some of these results are doubtful; see the notes after them.", "structure": {"cell": {"a": 7.545, "c": 4.487}, "sites": [["La", "3f", 0.3757, 0, 0], ["Ni", "1a", 0, 0, 0], ["Ga", "3g", 0.7884, 0, 0.5], ["Sn", "2d", "1/3", "2/3", 0.5]], "relaxed_in": "r²SCAN", "starting_structure": "a calculated one from the Alexandria database"}, "values": {"sites": {"La": {"Vzz_1e21_V_per_m2": 5.25, "asymmetry": 0.73, "isotope": "139La", "quadrupole_coupling_size_MHz": 26.1, "highest_NQR_line_MHz": 5.28}, "Ni": {"Vzz_1e21_V_per_m2": 0.91, "asymmetry": 0.0, "isotope": "61Ni", "quadrupole_coupling_size_MHz": 3.58, "highest_NQR_line_MHz": 1.79}, "Ga": {"Vzz_1e21_V_per_m2": -5.68, "asymmetry": 0.76, "Vzz_axis": "along c", "isotope": "69Ga", "quadrupole_coupling_size_MHz": 23.5, "highest_NQR_line_MHz": 12.8}, "Sn": {"Vzz_1e21_V_per_m2": -22.6, "asymmetry": 0.0}}}, "ground_state": {"method": "r²SCAN", "program": "our DFT code", "energy_above_hull_meV_per_atom": 121, "magnetic_order": "none"}, "notes_on_the_results": {"notes": ["By Löwdin's projections, Ga's p orbital along the axis of Vzz holds 0.85 electrons, and the two across it 0.66 each on average. These counts move charge from anions to cations, so they compare only between sites with like neighbours, and to about 0.03 electron. In our tests an imbalance of under 0.2 electron followed the gradient poorly.", "At La, Ni and Sn, a coarser mesh of k-points may change the gradient by up to a quarter, or by 0.04 × 10²¹ V/m² where it is small."]}, "run_times": {"this_property": ["Our DFT code, r²SCAN single point with electric field gradients (9 atoms, 2,178 k-points): 37 s on 16 vCPUs (Intel Xeon).", "Our DFT code, r²SCAN single point with electric field gradients (9 atoms, 1,134 k-points): 2.6 min on 4 vCPUs (Intel Xeon).", "Our DFT code, r²SCAN single point (9 atoms, 539 k-points): 57 s on 4 vCPUs (Intel Xeon).", "Together these used 24 vCPU-minutes."]}}